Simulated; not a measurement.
{"formula": "HfZr3N", "space_group": "Cm", "property": "Bader charges", "method": {"name": "r²SCAN, with Bader's analysis of the density", "program": "our DFT code", "known_error": "In our tests on over 100 crystals, our DFT code's and VASP's mean charges of an element differed by 0.01 e in the median, and by about 0.3 e at most, in perchlorates, where our DFT code's match a calculation with all the electrons."}, "notes": ["Sites are numbered by element in the order of the structure's list, and are given only where an element's atoms differ by 0.05 e or more.", "A Bader charge is not an oxidation state: in a salt it's usually smaller, and in an alloy it also counts how the atoms share the space.", "Our own script averages the atoms' charges, and gives any maximum of the density on a bond between two like atoms of a non-metal or metalloid to those atoms.", "Electrons between the atoms, as in an electride, count as an atom's unless the density has a maximum there.", "The values leave out spin–orbit coupling."], "caution": "The crystal's structure or ground state is in some doubt; see the notes after the results.", "values": {"mean_charges_e": {"Hf": -0.4, "Zr": 0.78, "N": -1.93}, "charges_of_unlike_sites_e": {"Hf1": -0.66, "Hf2": -0.14, "Zr1": 0.81, "Zr2": 0.36, "Zr3": 0.91, "Zr4": 0.83}, "mean_basin_volumes_Å3": {"Hf": 27.1, "Zr": 19.3, "N": 11.7}}, "structure": {"cell": {"a": 10.455, "b": 6.529, "c": 5.669, "beta": 90.13}, "sites": [["Hf", "2a", 0, 0, 0], ["Hf", "2a", 0.2523, 0, 0.3302], ["Zr", "2a", 0.4978, 0, 0.9737], ["Zr", "2a", 0.7463, 0, 0.3272], ["Zr", "4b", 0.2486, 0.2502, 0.8088], ["Zr", "4b", 0.4994, 0.2435, 0.4958], ["N", "2a", 0.3664, 0, 0.6534], ["N", "2a", 0.6306, 0, 0.6568]], "relaxed_in": "r²SCAN", "starting_structure": "a calculated one from the Alexandria database"}, "ground_state": {"method": "r²SCAN", "program": "our DFT code", "energy_above_hull_meV_per_atom": 45, "magnetic_order": "none"}, "notes_on_the_results": {"notes": ["The remaining notes are on the crystal's structure and ground state.", "Another structure of this formula, one from Alexandria in space group Pmn2_1, lies 28 meV per atom below the crystal."]}, "run_times": {"this_property": ["Our DFT code, r²SCAN single point with Bader charges (10 atoms, 480 k-points): 33 s on 16 vCPUs (AMD EPYC)."]}}